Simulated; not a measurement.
{"capacitor": "A film of wurtzite Al₀.₆₇Sc₀.₃₃N (0001), 8 cation planes thick, at −1% strain, between Ti-ended TiN(111) electrodes", "model": "It's a periodic stack at 0 K, which starts as one domain with abrupt, coherent interfaces, though the search may move their outermost anions. One slab of the electrode joins the film's top to the next image's bottom, which shorts the capacitor. The cell's area is 27.1 Å², each plane has 3 of the film's cations, and the electrodes are strained onto it. The alloy is one ordered arrangement, with the same composition in every layer, and its rarer cations in zigzag chains of neighbours across the film, so its gap can differ from a random alloy's. The strain is biaxial, and counted from the stress-free polar bulk. Below, the bulk is a crystal that is held at the film's lattice in the plane, and relaxed across it. Unless a change is named, the film starts stoichiometric, in whole bilayers. Polarisation is counted from the flat, layered form's, so it points to the metal-polar face.", "method": "Plane-wave PAW DFT in VASP 6.6.1 at 520 eV, with 6 irreducible k-points, Gaussian smearing of 0.15 eV and no spin. For each face the learned potential PET-MAD proposed structures, from a basin-hopping search of the registry and the outermost atoms' places, at one orientation of the electrode. Where it found several low ones, they were ranked by three DFT steps each, in a film of 6 cation planes whose middle was held as in the bulk. The whole stack's atoms and its third cell vector were then relaxed in r²SCAN+rVV10, with PET-MAD proposing the steps. Every other method is a single point on that structure. A barrier is the distance from the Fermi level to the film's band edge, extrapolated to its outermost cations along the straight line of the electrostatic potential at its middle's atoms, whose slope is the field. In a polar (001) fluorite that line is fitted with a tail from each face, which falls to 31% a plane, so its field is the one that the middle would have without the faces' distortions. r²SCAN+rVV10's edges are those of a crystal that repeats the film's middle, on a Γ-centred mesh and without spin–orbit coupling. Each other method's edges are those, moved by its difference from r²SCAN+rVV10 in the bulk. r²SCAN+rVV10, PBEsol, LDA and RPBE, whose gaps are too small, are each self-consistent in the whole stack, as is TASK, whose gap is wider. The values with HSE06's edges keep r²SCAN+rVV10's potential and Fermi level in the stack. The polarisation is the Berry phase of the crystal that repeats the middle, and the displacement field adds the electrons' response to the film's field, by PBEsol's optical permittivity. A layer's offset is null where it lacks a fifth or more of the bulk's anions. A contact is a pair within 1.2 times the sum of its covalent radii, and isn't a bond where anions lie between two metals.", "known_errors": "These ideal interfaces miss our marks against measured ones, which are rough, oxidised and full of defects. Our 52 barriers with HSE06's edges are a mean of 0.6 eV (28%) off, counting three that we couldn't calculate as wholly wrong, and their changes between electrodes 0.47 eV (94%), with 71% of signs right. In GaN the Fermi level always came out too near the valence band, by up to 1.2 eV. In our own tests, HSE06 in the whole stack differed from its edges alone by a mean of 0.15 eV, and by up to 0.7 (25%). An electrode twice as thick moved two stacks' barriers by up to 0.07 eV (3%), and Quantum ESPRESSO matched VASP's PBEsol barriers to a mean of 0.01 eV (under 1%). The barriers' changes on switching also miss our mark. Eight are a mean of 0.7 eV (130%) from measured ones, which is worse than guessing no change. SrRuO₃'s screening length on BaTiO₃ is 2.1 and 3.4 times two measured ones. An electrode twice as thick moved two stacks' changes by 0.05 eV (14 and 10%). Faces of nearly the same energy can have very different barriers, and the search can miss a lower one. Between HfO₂, Hf₀.₅Zr₀.₅O₂ and ZrO₂ on one electrode, beyond the usual shift between those films, 30% of the barriers differed by over 0.25 eV (14% of their mean), and the worst by 2.5 eV, which can reverse the change on switching. So such a difference may come from the face that was found, and not from the film or electrode.", "numerical_checks": "The relaxation took 5 DFT points, and left a largest force of 0.016 eV/Å. A single point with spin ended with no moment over 0.05 µB. A finer k-mesh moves PBEsol's barriers by up to 0.007 eV (0.2% of its gap), and the voltage across the film from 1.010 to 1.023 V (by 1%).", "doubts": ["The electrode is strained by up to 6.5%."], "the_film's_bulk": {"lattice": "held at the film's in the plane", "atoms_in_its_cell": 12, "that_cell's_r²SCAN+rVV10_edges_A": [5.58, 5.6, 5.016], "angles_deg": [90.0, 90.0, 119.9], "gaps_eV": {"r²SCAN+rVV10": 3.41, "PBEsol": 2.92, "LDA": 2.87, "RPBE": 3.07, "TASK": 4.07, "HSE06": 4.38}, "the_polar_phase's_r²SCAN+rVV10_polarisation_across_the_film_uC_per_cm2": 113.1, "its_PBEsol_optical_permittivity": 5.65}, "the_electrodes": {"crystal": "rock-salt TiN", "face": "Ti-ended TiN(111)", "r²SCAN+rVV10_bulk_a_b_c_A": [4.222, 4.222, 4.222], "principal_strains_to_fit_the_film_percent": [-6.1, -6.5], "atomic_planes": 7, "atoms_in_its_first_plane": {"Ti": 4}}, "on_switching": {"about": "The downward state is the upward one inverted. Each polarity has its own lowest interfaces, so these include any change in their bonding or registry, which a real electrode may not follow. The effective screening length is ε₀ times the barrier's change over the displacement field's, and is negative where that bonding outweighs the imperfect screening.", "either_electrode": {"electron_barrier_with_the_polarisation_pointing_away_less_towards_it_eV": {"r²SCAN+rVV10": -1.11, "PBEsol": -1.01, "LDA": -0.98, "RPBE": -1.04, "TASK": -1.2, "the_methods_agree_in_sign": "yes", "PBEsol_on_a_finer_k-mesh": -1.02}, "r²SCAN+rVV10_effective_screening_length_A": -0.04}}, "polarised_upwards": {"outcome": "It stays polar, with 105% of the bulk's polarisation across its middle.", "between_the_outermost_cation_planes_A": 17.63, "barriers_at_the_bottom_and_top_eV": {"HSE06's edges on r²SCAN+rVV10's line-up": {"for_electrons": [1.17, 2.28], "for_holes": [3.33, 2.22]}, "r²SCAN+rVV10": {"for_electrons": [0.83, 1.94], "for_holes": [2.69, 1.58]}, "PBEsol": {"for_electrons": [0.64, 1.65], "for_holes": [2.38, 1.37]}, "LDA": {"for_electrons": [0.62, 1.6], "for_holes": [2.36, 1.38]}, "RPBE": {"for_electrons": [0.73, 1.77], "for_holes": [2.45, 1.4]}, "TASK": {"for_electrons": [1.1, 2.29], "for_holes": [3.08, 1.89]}, "PBEsol_on_a_finer_k-mesh": {"for_electrons": [0.64, 1.66], "for_holes": [2.39, 1.37]}}, "upward_field_in_the_film_MV_per_cm": {"r²SCAN+rVV10": 6.3, "PBEsol": 5.7, "LDA": 5.6, "RPBE": 5.9, "TASK": 6.8}, "r²SCAN+rVV10_in_the_middle": {"upward_polarisation_of_its_structure_at_no_field_uC_per_cm2": 118.5, "upward_displacement_field_uC_per_cm2": 121.6, "strain_across_the_film_percent": 0.7}, "r²SCAN+rVV10_cation_planes_from_the_bottom": {"height_A": [0.0, 2.49, 5.01, 7.53, 10.06, 12.58, 15.09, 17.63], "cations'_offset_above_their_layer's_anions_A": [0.66, 0.55, 0.56, 0.57, 0.57, 0.57, 0.56, 0.6], "that_offset_in_the_bulk_A": [0.54, 0.54, 0.54, 0.54, 0.54, 0.54, 0.54, 0.54], "states_at_the_Fermi_level_per_eV_and_cation": [0.067, 0.0071, 0.00083, 0.0001, 0.00017, 0.00077, 0.006, 0.02], "cations'_mean_Bader_charge_e": [2.15, 2.23, 2.23, 2.22, 2.22, 2.22, 2.22, 1.75]}, "r²SCAN+rVV10_interfaces": {"bottom": {"outermost_cations_to_the_electrode's_first_plane_A": 2.48, "that_plane's_buckling_A": 0.07, "outermost_non-metals'_heights_beyond_those_cations_A": {"N": [0.25, 0.85, 0.87]}, "contacts_from_the_film_to_the_electrode": [{"pair": "N–Ti", "per_nm2": 25.8, "shortest_and_mean_A": [2.2, 2.29]}, {"pair": "Al–Ti", "per_nm2": 14.8, "shortest_and_mean_A": [2.65, 2.88]}, {"pair": "Sc–Ti", "per_nm2": 14.8, "shortest_and_mean_A": [2.7, 3.18]}], "Bader_charge_of_the_electrode's_nearer_half_e_per_nm2": 6.15, "outermost_non-metals'_mean_Bader_charges_e": {"N": -2.18}, "search": "Of 192 structures relaxed on PET-MAD, no other was distinct and low enough to try in DFT."}, "top": {"outermost_cations_to_the_electrode's_first_plane_A": 2.62, "that_plane's_buckling_A": 0.21, "outermost_non-metals'_heights_beyond_those_cations_A": {"N": [-0.63, -0.63, -0.54]}, "contacts_from_the_film_to_the_electrode": [{"pair": "Sc–Ti", "per_nm2": 25.8, "shortest_and_mean_A": [2.77, 3.67]}, {"pair": "Al–Ti", "per_nm2": 22.1, "shortest_and_mean_A": [3.01, 3.03]}], "Bader_charge_of_the_electrode's_nearer_half_e_per_nm2": -0.29, "outermost_non-metals'_mean_Bader_charges_e": {"N": -2.23}, "search": "PET-MAD relaxed 192 structures, and DFT tried 4. In J/m² over the chosen one they had 0.00, 0.66, 0.74, 0.71 in r²SCAN+rVV10, roughly, and 0.00, 0.23, 0.24, 0.25 on PET-MAD."}}, "r²SCAN+rVV10_structure": {"formula": "N36Sc8Al16Ti16", "cell_A": [[5.58, 0.0, 0.0], [-2.79, 4.856, 0.0], [-2.586, 0.011, 30.246]], "atoms_x_y_z_A": "Ti 3.11 0.79 -4.94; Ti 1.72 3.22 -4.94; Ti -1.07 3.23 -4.93; Ti 0.33 0.79 -4.93; N 4.50 1.61 -3.71; N 3.11 4.06 -3.70; N 0.32 4.02 -3.68; N 1.74 1.60 -3.68; Ti 1.71 4.85 -2.50; Ti 3.13 2.48 -2.50; Ti 0.32 2.39 -2.50; Ti -1.06 4.84 -2.44; N 1.70 3.08 -0.87; N 4.50 1.76 -0.85; N -0.83 4.85 -0.25; Al 2.77 1.64 -0.01; Al -0.03 3.19 0.00; Sc 2.70 4.85 0.01; N 2.93 1.81 1.83; N 0.14 3.03 1.84; N 2.66 4.85 2.15; Sc -0.83 4.85 2.38; Al -0.92 1.67 2.55; Al 1.88 3.18 2.55; N -1.00 1.78 4.40; N 1.79 3.07 4.40; N -0.74 4.85 4.52; Sc 2.77 4.85 4.92; Al 0.03 3.20 5.05; Al 2.82 1.65 5.05; N 0.10 3.10 6.91; N 2.89 1.75 6.91; N 2.67 4.85 7.06; Sc -0.85 4.85 7.51; Al -0.92 1.65 7.55; Al 1.87 3.20 7.55; N -0.99 1.75 9.42; N 1.80 3.10 9.42; N -0.77 4.85 9.63; Sc 2.74 4.85 10.04; Al 0.03 3.19 10.07; Al 2.82 1.66 10.07; N 0.11 3.09 11.94; N 2.90 1.76 11.94; N 2.67 4.85 12.16; Sc -0.83 4.85 12.54; Al -0.92 1.67 12.60; Al 1.87 3.18 12.60; N -1.01 1.78 14.47; N 1.78 3.08 14.47; N -0.75 4.85 14.67; Sc 2.74 4.85 15.02; Al 0.03 3.19 15.13; Al 2.82 1.66 15.13; N 0.10 3.07 17.01; N 2.89 1.78 17.01; N 2.62 4.86 17.10; Sc -0.89 4.86 17.61; Al 1.87 3.22 17.64; Al -0.92 1.64 17.65; Ti 1.96 4.85 20.18; Ti 3.30 2.40 20.23; Ti 0.53 2.44 20.23; Ti -0.86 4.85 20.39; N 1.93 3.24 21.45; N 3.35 0.81 21.46; N 0.52 0.82 21.46; N -0.87 3.22 21.47; Ti 0.54 4.04 22.71; Ti -0.86 1.62 22.71; Ti 1.93 1.63 22.71; Ti -2.27 4.05 22.71; N -0.86 4.86 24.01; N 1.93 4.86 24.01; N 3.32 2.43 24.01; N 0.53 2.42 24.02"}}, "run_times": ["r²SCAN+rVV10 relaxation of the film's bulk crystal in VASP, 2 runs (12 atoms): 1,375 to 1,844 s each on 32 vCPUs (AMD EPYC).", "r²SCAN+rVV10, PBEsol, LDA, RPBE, TASK band edges of the film's bulk crystal in VASP (12 atoms): 100 s on 32 vCPUs (AMD EPYC).", "HSE06 band edges of the film's bulk crystal in VASP (12 atoms): 1,048 s on 32 vCPUs (AMD EPYC).", "r²SCAN+rVV10 Berry phases and PBEsol optical permittivity of the film's bulk crystal in VASP (12 atoms): 704 s on 32 vCPUs (AMD EPYC).", "r²SCAN+rVV10 relaxation of an electrode's bulk crystal in VASP (8 atoms): 752 s on 16 vCPUs (AMD EPYC).", "search for an interface's structure with the learned potential PET-MAD, 2 runs (52 atoms): 179 to 185 s each on 32 vCPUs (AMD EPYC, Intel Xeon).", "first relaxation of a capacitor with the learned potential PET-MAD, 5 runs (64 to 76 atoms): 12 to 17 s each on 8 vCPUs (AMD EPYC).", "r²SCAN+rVV10 relaxation of a capacitor in VASP, with steps from PET-MAD, 5 runs (64 to 76 atoms): 1,008 to 1,209 s each on 32 vCPUs (AMD EPYC, Intel Xeon).", "r²SCAN+rVV10 single point of a capacitor in VASP, with Bader charges by critic2 (76 atoms): 437 s on 32 vCPUs (AMD EPYC).", "PBEsol, LDA, RPBE single points of a capacitor in VASP (76 atoms): 684 s on 32 vCPUs (Intel Xeon).", "PBEsol single point of a capacitor in VASP (76 atoms): 412 s on 32 vCPUs (AMD EPYC).", "r²SCAN+rVV10 single point of a capacitor with spin in VASP (76 atoms): 1,272 s on 32 vCPUs (Intel Xeon).", "TASK single point of a capacitor in VASP (76 atoms): 641 s on 32 vCPUs (Intel Xeon).", "r²SCAN+rVV10 band edges and Berry phase of a crystal that repeats the film's middle in VASP (12 atoms): 117 s on 32 vCPUs (AMD EPYC)."]}